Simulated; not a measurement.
{"formula": "Cu2MgSiSe3S", "space_group": "Cm", "property": "point defect", "of": {"defect": "Mg vacancy"}, "method": {"name": "r²SCAN supercell at one k-point, searched from several starting structures in PBEsol, corrected for its size, and set against HSE06's band edges", "program": "VASP 6.6.1, with our DFT code for the band edges and the permittivity, and pydefect 0.10.1 for the correction", "known_error": "This sort of defect wasn't checked systematically, but donors' levels deeper than 0.1 eV were 0.4 eV from measured ones on average, and anion vacancies' 0.6 eV; formation energies were 0.5 eV off for Schottky and Frenkel pairs, nearly all in halides, and a like calculation of neutral oxygen vacancies was 0.8 eV off."}, "notes": ["Charges from +2 to −2 were calculated, in a supercell of 48 atoms whose images lie 10.3 Å apart. There, at one mean-value k-point, away from Γ, VASP relaxed 25 defect structures with PBEsol, and then, with r²SCAN, the best at each charge that the defect held. A relaxation stops, often at its first step in the second functional, once it is predicted to gain under 4 meV more in the first or 8 meV in the second, and that gain is counted. One that runs out of steps may have up to 50 meV left. The size correction (after Kumagai and Oba) uses a static permittivity of 8.8 to 9.1 by axis.", "The remaining notes are on the crystal's structure and ground state.", "r²SCAN puts Cu's and Ag's filled d levels too high, so such a compound's gap is typically 0.6 to 1.1 eV too narrow, and can close."], "caution": "Some of these results are doubtful; see the notes after them.", "values": {"host_band_gap_eV": 2.22, "stable_charges": [0, -1, -2], "transition_levels": [{"charges": "0/-1", "above_valence_band_eV": 0.0, "below_conduction_band_eV": 2.22, "kind": "probably a shallow acceptor"}, {"charges": "-1/-2", "above_valence_band_eV": 0.42, "below_conduction_band_eV": 1.8}], "formation_energy_with_fermi_level_at_valence_band_top_eV": {"0": 2.31, "-1": 2.31, "-2": 2.73}, "formation_energy_with_fermi_level_in_mid_gap_eV": 0.51, "growth_for_these_energies": {"favours_the_defect": "most", "chemical_potentials_from_elements_at_0_K_eV": {"Mg": -2.36}, "in_equilibrium_with": ["the phases into which the crystal would decompose, in its place", "elemental Cu", "solid Cu₃SiSe₄ from OQMD", "solid Mg₂SiSe₄ from the Materials Project"]}, "unpaired_electrons": {"0": 0, "-1": 1, "-2": 0}}, "structure": {"cell": {"a": 7.922, "b": 7.937, "c": 6.629, "beta": 126.18}, "sites": [["Cu", "4b", 0, 0.2359, 0], ["Mg", "2a", 0.4812, 0, 0.4739], ["Si", "2a", 0.9988, 0, 0.4828], ["Se", "2a", 0.6395, 0, 0.2252], ["Se", "4b", 0.1235, 0.2298, 0.7423], ["S", "2a", 0.0955, 0, 0.2384]], "relaxed_in": "r²SCAN", "starting_structure": "a calculated one from the Open Quantum Materials Database"}, "ground_state": {"method": "r²SCAN", "program": "our DFT code", "energy_above_hull_meV_per_atom": 20, "magnetic_order": "none"}, "notes_on_the_results": {"notes": ["Aligned by the mean electrostatic potential, HSE06's valence-band top lies 0.67 eV below r²SCAN's, and its conduction-band bottom 0.09 eV above r²SCAN's, whose gap is 1.46 eV with the supercell's settings. Unless it is said below, a deep level stays put while those edges move, so its depth changes by that edge's shift.", "At a charge of 0 and −1 the hole has a wide orbital made of the band's own states, so that hole's energy is counted from the valence-band top, and moves with it from r²SCAN to HSE06.", "At a charge of −2, its nearest S (at first 2.48 Å away) moves about 0.05 Å inwards, and its 3 nearest Se (at first 2.59 Å away) move about 0.15 Å inwards. At a charge of −1, with one unpaired electron, its nearest S (at first 2.48 Å away) moves about 0.05 Å inwards, and its 3 nearest Se (at first 2.59 Å away) move about 0.15 Å inwards. At a charge of 0, its nearest S (at first 2.48 Å away) moves about 0.05 Å inwards, and its 3 nearest Se (at first 2.59 Å away) move about 0.15 Å inwards.", "These energies put the crystal 20 meV per atom above its competing phases of other formulas, which is within the functional's error, so it is taken as level with them, which narrows the chemical potentials' range or fixes them.", "The following capture's numbers are only for information, and aren't settled, since a carrier has a wide orbital, which so small a cell confines. At a charge of −1 the defect can capture an electron from the conduction-band bottom, which frees 1.80 eV. The atoms then move, by 0.5 amu^½ Å in mass-weighted distance, and give 0.06 eV to phonons, so the emission peaks at 1.74 eV. Of that relaxation, 0.05 eV is the correction for the cell's size, mostly for the ions' polarisation beyond it. The motion and its forces are only those within the cell. They relax too little within the cell for the phonons' energy to be told from noise, but by a classical estimate the band is 0.13 eV wide at half its height at 300 K. The two states' parabolas cross 12.1 eV up, which is the classical barrier to capture without light. Any error in HSE06's gap passes into these energies.", "At a charge of +2 at least one starting structure didn't settle, or rearranged the whole cell, and is left out. At a charge of 0 or above, the vacancy's holes can bond the anions around it in many ways. So further starting structures brought those anions together, or moved one towards the empty site. The most promising new structures, if any, were also relaxed in r²SCAN, and count where it finds them clearly lower. A still lower one isn't ruled out.", "With the Fermi level less than 0.85 eV below the conduction-band bottom its energy is below zero, so it would form until it had pushed the Fermi level back.", "The level (0/−1) is probably shallow, since nearly all of its depth is the correction for the cell's size."]}, "run_times": {"this_property": ["Our DFT code, r²SCAN single point (8 atoms, 60 k-points): 13 s on 4 vCPUs (AMD EPYC).", "Our DFT code, HSE06 single point with band energies (8 atoms, 100 k-points, bands at 3 k-points): 94 s on 16 vCPUs (AMD EPYC).", "Our DFT code, r²SCAN single point with band energies (8 atoms, 5×5×5 k-mesh, bands at 4 k-points): 16 s on 4 vCPUs (AMD EPYC).", "Our DFT code, r²SCAN DFPT Γ-point phonons, permittivity and Born charges with their ground state (8 atoms, 128 k-points, further k-points of its own for the field's response): 67 s on 16 vCPUs (AMD EPYC).", "pydefect, finite-size charge corrections, 19 runs: 2 to 3 s each on 4 vCPUs, summing to 41 s.", "Its runs, timed or not, include those on the perfect crystal, and any on an element, but not those behind its hull of competing phases."]}}